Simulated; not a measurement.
{"formula": "KTlZrF6", "space_group": "P-31c", "property": "electric field gradients and quadrupole couplings", "method": {"name": "r²SCAN", "program": "dft", "known_error": "In our tests on 74 crystals, 83 quadrupole couplings of various elements lay typically 10% from the measured ones, and within 25% four times in five, though small ones can be far off."}, "notes": ["The gradients are for atoms at rest. Vzz is the tensor's principal value of largest size. A coupling is the size of eQVzz/h, for the isotope's tabulated quadrupole moment Q (Stone, IAEA, INDC(NDS)-0833, 2021).", "Spin–orbit coupling is left out, which can move the gradients at and beside Tl. In our tests it moved some heavy elements' by next to nothing, and Bi's in Bi₂Se₃ by over half.", "We haven't compared a gradient at Tl with measurement, so the known error doesn't cover it.", "The remaining notes are on the crystal's structure and ground state.", "The gap of a halide in r²SCAN is typically 25 to 35% too narrow, by our tests.", "With spin–orbit coupling a gap in r²SCAN is usually too narrow, so it needn't be nearer the real one than the gap without."], "values": {"sites": {"K": {"Vzz_1e21_V_per_m2": 1.67, "asymmetry": 0.0, "Vzz_axis": "along c", "isotope": "39K", "quadrupole_coupling_size_MHz": 2.43, "highest_NQR_line_MHz": 1.21}, "Tl": {"Vzz_1e21_V_per_m2": 5.94, "asymmetry": 0.0}, "Zr": {"Vzz_1e21_V_per_m2": 4.13, "asymmetry": 0.0, "isotope": "91Zr", "quadrupole_coupling_size_MHz": 17.6, "highest_NQR_line_MHz": 5.27}, "F": {"Vzz_1e21_V_per_m2": 2.39, "asymmetry": 0.31}}}, "structure": {"cell": {"a": 6.497, "c": 9.752}, "sites": [["K", "2c", "1/3", "2/3", 0.25], ["Tl", "2b", 0, 0, 0], ["Zr", "2d", "2/3", "1/3", 0.25], ["F", "12i", 0.0718, 0.4099, 0.6358]], "relaxed_in": "r²SCAN", "starting_structure": "a calculated one from the Alexandria database"}, "ground_state": {"method": "r²SCAN", "program": "dft", "energy_above_hull_meV_per_atom": 52, "magnetic_order": "none"}, "run_times": {"this_property": ["r²SCAN single point with electric field gradients (18 atoms, 144 k-points): 18 s on 4 vCPUs (Intel Xeon)."]}}